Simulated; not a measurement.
{"material": "amorphous Ge₈Se₉₂", "family": "selector and phase-change alloys", "design": {"base": "Se", "second": "Ge", "second_percent": 8, "third": null, "third_percent": 0, "fourth": null, "fourth_percent": 0}, "nominal_atomic_percent": {"Ge": 8.0, "Se": 92.0}, "method": "One cell of this glass, which learned potentials quenched from the melt and DFT then relaxed. One cell's values scatter about the glass's. The melts were cooled under a load, which was chosen to bring six trial glasses near their measured densities. So fast a quench leaves more disorder than a real glass has, and the composition may really crystallise or unmix. VASP then calculated the cells in r²SCAN+rVV10 at one k-point, without spin. A cell counts as relaxed if no force is over 0.15 eV/Å. A learned potential proposes how the ions follow a strain or a field, and directions in which it slides are pinned. That can leave one cell's modulus a fifth too high. The moduli are Voigt's averages, an upper bound. Neighbours are counted within 0.4 Å of the sum of their covalent radii but not across four-membered rings, and their means are over the atoms. The mean bond length averages each kind of bond's median. The formation energy is from the elements' crystals and molecules, whose runs had their own cutoff and k-meshes, with no correction. The electrons' responses are plain r²SCAN's. The spectrum is of independent electrons on a finer mesh, with the empty bands raised by HSE06's shift. Tauc's line is fitted where α is 100,000 to 400,000 per cm. The index is at 1550 nm, from that spectrum alone. The index leaves out the defects' absorption, below the Tauc gap or under 0.25 eV in r²SCAN. A nearly gapless cell's index can be a fifth from the others'.", "check_against_measurements": {"summary": "Against measurements on chalcogenide films and glasses, this method's mean error, and its root-mean-square error in a change, were: density 3% low and 4% (32 cases, and 1 with no value); Young's modulus 14% low and 20% (32 cases); index 7% high and 11% (18 cases); dielectric constant κ 4% high and 24% (8 cases, and 2 with no value); Tauc gap 22% low and 29% (27 cases). Over amorphous materials of all sorts, they were 1% high and 2% for 50 bond lengths, and 1% high and 13% for 53 coordination numbers. Between like materials the Tauc gap did no better than predicting no change. There were too few cases to judge dielectric constant κ. No formation energy or thermal conductivity was compared.", "properties": {"density": {"bar": "met", "least_change_taken_as_resolved": "10%"}, "Young's modulus": {"bar": "missed, with an error in a change of 20%, against a bar of 13% and 44% for predicting no change", "least_change_taken_as_resolved": "22%"}, "refractive index": {"bar": "missed, with an error in a change of 11%, against a bar of 3.5% and 22% for predicting no change", "least_change_taken_as_resolved": "13%"}, "mean bond length": {"bar": "missed, with an error in a change of 2.7% among films, against a bar of 2% and 22% for predicting no change", "least_change_taken_as_resolved": "4%"}, "mean coordination number": {"bar": "missed, with an error in a change of 13% (15% among films), against a bar of 10% and 69% for predicting no change", "least_change_taken_as_resolved": "17%"}}, "failed": {"Tauc gap, between like materials": "an error in a change of 29%, against a bar of 9% and 24% for predicting no change"}}, "atoms_in_the_cell": {"Ge": 8, "Se": 92}, "density_g_per_cm3": 4.227, "youngs_modulus_gpa": 10.066, "mean_coordination": 2.16, "mean_bond_length_angstrom": 2.361, "formation_energy_ev_per_atom": 0.012, "static_dielectric_constant": 7.666, "refractive_index": 2.577, "tauc_gap_ev": 1.574, "bulk_modulus_gpa": 10.035, "shear_modulus_gpa": 3.776, "electronic_dielectric_constant": 6.562, "hse06_gap_between_levels_at_gamma_ev": 1.812, "failures": [], "structure_from_the_learned_potential": {"cubic_cell_side_angstrom": 14.488, "positions_angstrom": {"Ge": [[9.638, 1.17, 11.657], [2.59, 3.485, 12.412], [9.211, 0.285, 1.772], [3.668, 13.331, 9.806], [2.39, 6.95, 7.334], [3.102, 10.08, 8.508], [7.246, 13.706, 9.857], [3.64, 9.598, 5.118]], "Se": [[11.062, 10.882, 6.948], [11.168, 4.598, 10.275], [8.675, 5.534, 2.36], [9.936, 4.573, 6.287], [13.632, 11.041, 2.599], [14.356, 12.071, 11.321], [10.082, 14.283, 5.693], [13.068, 5.088, 13.844], [11.453, 6.57, 9.152], [1.815, 14.084, 4.995], [10.905, 9.918, 10.611], [8.546, 10.128, 13.553], [4.116, 11.104, 10.372], [4.265, 8.025, 8.298], [3.156, 2.876, 1.425], [10.197, 1.953, 3.186], [6.895, 8.212, 11.076], [5.244, 4.937, 10.742], [2.846, 4.654, 7.193], [7.039, 9.897, 3.89], [2.544, 13.164, 13.35], [1.637, 13.833, 8.631], [3.372, 6.504, 1.47], [10.868, 3.045, 1.21], [1.753, 2.151, 14.178], [13.252, 5.63, 5.628], [9.302, 7.767, 1.874], [0.342, 9.139, 1.883], [7.372, 1.542, 0.86], [7.084, 10.402, 7.728], [0.74, 9.71, 8.613], [7.791, 5.456, 6.243], [5.331, 6.539, 2.709], [14.346, 10.111, 12.615], [9.142, 8.927, 3.896], [3.482, 11.428, 6.603], [0.309, 13.687, 12.968], [9.041, 13.578, 12.661], [2.694, 0.609, 6.944], [1.627, 2.437, 10.52], [3.447, 10.646, 2.994], [2.146, 5.794, 12.779], [14.247, 2.758, 7.582], [4.987, 3.372, 12.445], [12.328, 8.103, 10.791], [5.386, 14.386, 8.542], [4.55, 2.917, 4.458], [5.812, 8.588, 5.494], [4.868, 11.141, 13.921], [7.834, 14.188, 6.453], [6.872, 2.579, 4.337], [8.666, 8.686, 7.691], [13.367, 7.372, 2.334], [6.734, 13.863, 12.207], [14.422, 5.848, 12.083], [14.094, 11.121, 4.877], [4.287, 5.096, 5.261], [8.204, 12.927, 2.862], [11.955, 11.358, 9.074], [0.608, 7.362, 8.836], [12.012, 1.457, 11.768], [8.048, 11.476, 9.681], [12.198, 1.651, 8.037], [7.602, 6.63, 8.286], [3.133, 9.569, 14.333], [1.068, 1.442, 3.833], [11.014, 13.868, 0.414], [8.749, 3.194, 12.652], [1.938, 7.941, 5.196], [5.633, 14.462, 0.617], [12.636, 0.268, 9.843], [13.334, 1.924, 4.664], [13.345, 4.09, 3.811], [8.898, 0.906, 9.422], [10.058, 12.47, 4.215], [1.951, 9.056, 12.38], [4.281, 14.338, 2.586], [8.656, 7.982, 12.612], [3.722, 0.067, 11.857], [5.102, 7.013, 11.916], [13.114, 2.231, 0.945], [5.03, 12.364, 3.56], [7.528, 2.036, 6.515], [12.634, 9.538, 5.856], [6.723, 10.097, 0.506], [0.092, 4.017, 9.514], [8.782, 4.541, 10.745], [12.806, 0.037, 1.731], [6.714, 5.282, 1.176], [2.055, 4.754, 2.303], [11.109, 6.457, 5.327], [12.136, 6.981, 0.366]]}}, "structure_relaxed_by_dft": {"cubic_cell_side_angstrom": 14.553, "positions_angstrom": {"Ge": [[9.702, 1.031, 11.685], [2.452, 3.424, 12.41], [9.343, 0.302, 1.774], [3.745, 13.31, 9.85], [2.429, 7.004, 7.298], [3.232, 10.114, 8.486], [7.272, 13.684, 9.924], [3.845, 9.633, 5.109]], "Se": [[11.075, 10.859, 7.041], [11.286, 4.561, 10.424], [8.128, 5.195, 2.625], [10.157, 4.665, 6.394], [13.984, 11.633, 3.093], [14.478, 12.14, 11.348], [10.174, 14.208, 5.618], [12.908, 5.654, 14.367], [11.659, 6.509, 9.263], [1.912, 14.159, 5.039], [10.964, 9.867, 10.698], [8.613, 9.956, 13.727], [4.204, 11.074, 10.416], [4.347, 8.026, 8.267], [2.953, 3.054, 1.347], [10.24, 1.871, 3.359], [6.792, 8.251, 11.158], [5.068, 5.032, 10.82], [2.792, 4.678, 7.174], [7.242, 9.768, 3.796], [2.632, 13.216, 13.408], [1.677, 13.691, 8.695], [3.078, 6.685, 1.095], [10.644, 3.283, 1.501], [1.565, 2.171, 14.222], [13.51, 5.757, 5.659], [9.233, 7.157, 1.863], [0.455, 9.731, 2.165], [7.478, 1.553, 0.873], [7.143, 10.395, 7.831], [0.848, 9.832, 8.527], [7.978, 5.467, 6.364], [4.971, 6.833, 2.438], [14.448, 10.188, 12.679], [9.228, 8.572, 3.725], [3.679, 11.479, 6.596], [0.382, 13.713, 13.039], [9.075, 13.525, 12.731], [2.595, 0.6, 7.101], [1.591, 2.291, 10.504], [3.741, 10.662, 2.964], [1.759, 5.7, 12.486], [14.186, 2.857, 7.623], [4.861, 3.427, 12.49], [12.459, 8.083, 10.879], [5.429, 14.392, 8.568], [4.503, 2.758, 4.548], [6.002, 8.634, 5.538], [5.041, 11.147, 13.783], [7.918, 14.085, 6.381], [6.843, 2.49, 4.401], [8.765, 8.688, 7.82], [13.26, 8.162, 2.308], [6.772, 13.91, 12.262], [13.969, 5.36, 12.316], [14.335, 11.27, 5.383], [4.078, 4.986, 5.108], [8.418, 12.872, 2.724], [11.928, 11.364, 9.176], [0.644, 7.508, 8.79], [12.107, 1.276, 11.734], [8.056, 11.444, 9.838], [12.151, 1.767, 8.124], [7.711, 6.618, 8.405], [3.22, 9.684, 14.291], [1.206, 1.493, 3.92], [11.147, 14.147, 0.317], [8.85, 3.067, 12.685], [2.094, 8.011, 5.14], [5.731, 14.549, 0.639], [12.679, 0.187, 9.753], [13.509, 2.012, 4.657], [13.497, 4.184, 3.831], [8.939, 0.803, 9.451], [10.279, 12.439, 4.08], [1.914, 9.054, 12.416], [4.434, 14.364, 2.638], [8.6, 7.877, 12.614], [3.751, 0.056, 11.869], [4.999, 7.08, 12.052], [12.925, 2.666, 0.887], [5.257, 12.42, 3.611], [7.599, 1.851, 6.529], [12.765, 9.613, 5.989], [6.699, 10.006, 0.49], [0.271, 4.067, 9.534], [8.89, 4.389, 10.764], [12.957, 0.422, 1.533], [6.246, 5.128, 1.301], [1.825, 4.969, 2.094], [11.356, 6.552, 5.438], [12.4, 7.944, 0.138]]}}, "run_times": ["melt and quench on a learned NEP in LAMMPS, and an anneal on PET-MAD-S 1.6, 6 runs (100 atoms): 702 to 1,463 s each on 4 vCPUs (AMD EPYC, Intel Xeon).", "r²SCAN+rVV10 relaxation in VASP, 6 runs (100 atoms): 547 to 2,781 s each on 16 vCPUs (AMD EPYC, Intel Xeon).", "r²SCAN response to a field in VASP, with no result, 2 runs: 156 to 4,173 s each on 16 vCPUs (AMD EPYC, Intel Xeon).", "r²SCAN+rVV10 elastic constants in VASP, 6 runs (100 atoms): 641 to 1,392 s each on 16 vCPUs (AMD EPYC, Intel Xeon).", "HSE06 levels in VASP, 4 runs (100 atoms): 151 to 530 s each on 16 vCPUs (AMD EPYC, Intel Xeon).", "r²SCAN optical spectrum in VASP, 4 runs (100 atoms): 411 to 711 s each on 16 vCPUs (Intel Xeon).", "r²SCAN response to a field in VASP, 2 runs (100 atoms): 1,929 to 1,934 s each on 16 vCPUs (AMD EPYC, Intel Xeon).", "r²SCAN+rVV10 force constants in VASP, 2 runs (100 atoms): 396 to 436 s each on 16 vCPUs (AMD EPYC, Intel Xeon)."]}